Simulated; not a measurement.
{"formula": "Co20Al3B6", "space_group": "Fm-3m", "property": "vacancy", "of": {"defect": "Co vacancy", "site": ["Co", "32f", 0.3824, 0.3824, 0.3824], "charge": 0}, "method": {"name": "r²SCAN supercell, relaxed in a fixed cell", "program": "dft", "known_error": "In 25 pure metals the vacancy's energy was 0.3 eV from the measured one on average and up to 1.1 eV off; no alloy or metallic compound was checked, and of magnetic compounds only two oxides, whose O vacancies were 0.3 and 0.9 eV too high."}, "notes": ["It is in a ferromagnetic supercell of 116 atoms that repeats every 10.4 Å.", "An element's sites are numbered in the order in which the structure lists them.", "The remaining notes are on the crystal's structure and ground state.", "r²SCAN puts the magnetic metals Cr, Fe and Co too low in energy beside many of their compounds, so one that has been made can seem unstable, most of all where that element is among its competing phases.", "r²SCAN can give a metal moments that are too large, or that the real one lacks, and can choose the wrong order."], "caution": "Some of these results are doubtful; see the notes after them.", "structure": {"cell": {"a": 10.398}, "sites": [["Co", "32f", 0.3824, 0.3824, 0.3824], ["Co", "48h", 0, 0.1719, 0.1719], ["Al", "4a", 0, 0, 0], ["Al", "8c", 0.25, 0.25, 0.25], ["B", "24e", 0.2757, 0, 0]], "relaxed_in": "r²SCAN", "starting_structure": "a calculated one from the Materials Project"}, "values": {"formation_energy_with_its_atom_put_in_its_element_eV": 1.44, "the_same_with_no_atom_moved_eV": 1.77, "element_as": "ferromagnetic fcc Co (space group Fm-3m, lower in r²SCAN than its usual form)", "change_of_net_moment_muB": 0.9}, "ground_state": {"method": "r²SCAN", "program": "dft", "energy_above_hull_meV_per_atom": 34, "magnetic_order": "ferromagnetic"}, "notes_on_the_results": {"notes": ["Of the sites that DFT relaxed, the cheapest is Co1.", "Relaxing moves the nearest atoms: 3 B by 0.10 Å outwards on average; 1 Al by 0.28 Å inwards; 3 Co by 0.13 Å inwards on average.", "A learned potential (PET-OMat) gave DFT its first guesses, and found no other low minimum by pushing the atoms around this vacancy. Also relaxed: Co2, 0.36 eV higher (its largest move is Co's 0.23 Å). That comparison is only on the relaxation's coarser k-points.", "The crystal lies above a mixture that has elemental Co, so Co's chemical potential in it may be above the element's, which would raise the energy by as much."]}, "run_times": {"this_property": ["Choice of a supercell: 2 s on 16 vCPUs (Intel Xeon).", "The learned potential PET-OMat, relaxations of a supercell with a vacancy (115 atoms, 2 defect positions): 39 s on 16 vCPUs (Intel Xeon).", "r²SCAN relaxation in a fixed cell, 3 runs (3×3×3 k-mesh, spin-polarised): from 6.6 min (116 atoms, 6 steps) to 14 min (115 atoms, 6 steps) on 16 vCPUs (AMD EPYC), summing to 32 min.", "r²SCAN single point, 3 runs (spin-polarised): from 34 s (29 atoms, 8×8×8 k-mesh) to 7.6 min (115 atoms, 3×3×3 k-mesh) on 16 vCPUs (AMD EPYC), summing to 12 min.", "r²SCAN single point (29 atoms, 108 k-points, spin-polarised): 47 s on 4 vCPUs (Intel Xeon).", "r²SCAN single point (115 atoms, 128 k-points, spin-polarised): 10 min on 32 vCPUs (AMD EPYC).", "Together these used 17 vCPU-hours.", "Its runs, timed or not, include those on the perfect crystal, but not any shared ones behind its element's energy."]}}